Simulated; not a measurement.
{"formula": "ScPtBi", "space_group": "F-43m", "property": "orbital make-up of the electronic states", "method": {"name": "r²SCAN, with Löwdin's projections of the states", "program": "our DFT code", "known_error": "In our tests on 61 crystals, our DFT code and VASP agreed within 0.05 eV on a centre and 1 point on a share nine times in ten, but another choice of orbitals often changes a share by 10 to 60% of itself, and typically moves a centre by 0.1 eV, or by 0.3 for an early metal's d and 0.7 for a metal's p."}, "notes": ["Our DFT code projects the states on free atoms' orbitals, made orthogonal by Löwdin's method, and our own script averages over energy, so counts and shares are approximate.", "A shell's centre is the mean energy of the middle 80% of its filled states, over all its element's atoms, and its marks are the means around their 10% and 90% points. Its count includes its share of the bonds, so a formally empty shell has one too.", "Energies are from the Fermi level, and states are counted down to −12 eV, or −17 for Sc 3d, Bi 6s and Bi 6p. A shell may have gaps between its marks, so its centre is a mean and needn't be a level. Weight in a distant band can pull a mark far out, and the centre too.", "Densities of states are of both spins, and are converged to about 5%, except beside narrow peaks and in dips. Those at the Fermi level are averaged over about 0.1 eV, so beside a steep edge they take in its tail.", "The rest of the states lies in shells that aren't named, such as most elements' outer s, or in no orbital, as between the atoms. Most metals' empty p shells aren't projected on, so their neighbours' counts and shares take in part of that weight.", "The d shell of Sc is wide enough to take in part of the neighbours' states, so its weight in the filled states and at the Fermi level can be too high.", "These states are calculated without spin–orbit coupling, which would split Bi 6p and Pt 5d."], "caution": "The crystal's structure or ground state is in some doubt; see the notes after the results.", "structure": {"cell": {"a": 6.487}, "sites": [["Sc", "4a", 0, 0, 0], ["Pt", "4c", 0.25, 0.25, 0.25], ["Bi", "4b", 0.5, 0.5, 0.5]], "relaxed_in": "r²SCAN", "starting_structure": "a calculated one, made by putting other elements into a structure from the Materials Project or the Crystallography Open Database and relaxing it with the learned potential PET-OMat"}, "values": {"filled_shells": {"Sc 3d": {"electrons_per_atom": 1.8, "centre_eV": -2.57, "lower_mark_eV": -6.2, "upper_mark_eV": -0.7}, "Pt 5d": {"electrons_per_atom": 9.0, "centre_eV": -4.04, "lower_mark_eV": -5.2, "upper_mark_eV": -2.6}, "Bi 6s": {"electrons_per_atom": 1.7, "centre_eV": -11.9, "lower_mark_eV": -12.4, "upper_mark_eV": -7.1}, "Bi 6p": {"electrons_per_atom": 3.7, "centre_eV": -3.69, "lower_mark_eV": -6.1, "upper_mark_eV": -1.2}}, "states_at_the_fermi_level_per_eV_per_atom": 0.008, "mean_states_per_eV_per_atom_in_ranges_from_the_fermi_level": {"−1.5 to 0 eV": 0.37, "−0.3 to 0 eV": 0.061, "0 to 0.3 eV": 0.006, "0 to 1.5 eV": 0.45}, "shares_at_the_fermi_level_percent": {"Sc 3d": 75, "Bi 6p": 13, "Pt 5d": 2, "the rest": 9}, "states_at_the_fermi_level_per_eV_per_atom_of_its_element": {"Sc 3d": 0.017, "Pt 5d": 0.0, "Bi 6s": 0.0, "Bi 6p": 0.003}}, "ground_state": {"method": "r²SCAN", "program": "our DFT code", "energy_above_hull_meV_per_atom": 0, "magnetic_order": "none"}, "notes_on_the_results": {"notes": ["Within 1.5 eV of the Fermi level the density of states, per eV and atom and averaged over about 0.1 eV, is highest (1.16) at +1.25 eV. Within 1.5 eV of the Fermi level it is lowest (0.004) at +0.10 eV.", "The remaining notes are on the crystal's structure and ground state.", "The ground state's bands, in r²SCAN, touch or overlap only slightly, and that functional can close a real gap."]}, "run_times": {"this_property": ["Our DFT code, r²SCAN single point with density of states (3 atoms, 10×10×10 k-mesh, 18×18×18 k-mesh for the density of states): 15 s on 4 vCPUs (AMD EPYC)."]}}